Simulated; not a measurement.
{"formula": "BaInAs", "space_group": "P4/nmm", "property": "relaxed structure and formation energy", "method": {"name": "r²SCAN+rVV10", "program": "dft"}, "notes": ["A learned potential took the relaxation's first steps, and DFT finished it. No distortion of lower symmetry was looked for, except any that an order of spins or orbitals brings, so the crystal may be unstable against one.", "The hull is built from a list of measured and predicted phases of these elements, in the same method. Most of those were relaxed by a learned potential and then loosely by DFT, which in a few left the potential's cell as it was.", "The states at the Fermi level are averaged over about 0.1 eV.", "The formation energy is relative to bcc Ba, fcc In and grey As."], "values": {"formation_energy_eV_per_atom": -0.881, "energy_above_hull_meV_per_atom": 135, "cohesive_energy_eV_per_atom": 3.53, "band_gap_eV": 0.0, "states_at_fermi_level_per_eV_per_atom": 0.24, "unenhanced_sommerfeld_coefficient_mJ_per_K2_per_mol_of_atoms": 0.56, "density_g_per_cm3": 5.25, "volume_Å3_per_atom": 34.47, "magnetic_order": "none", "dimensions_of_bonding": 3, "is_polar": false, "nearest_neighbours_Å": {"In–As": 2.55, "Ba–As": 3.29}, "neighbours": {"Ba": "5 As (4 at 3.29 and 1 at 3.31 Å) [BaAs₅ square pyramid]", "In": "1 As at 2.55 Å", "As": "1 In at 2.55 Å and 5 Ba (4 at 3.29 and 1 at 3.31 Å) [AsInBa₅ octahedron]"}, "shortest_distances_of_other_pairs_Å": {"In–In": 3.46, "Ba–In": 3.72}, "lowest_mixture_of_other_formulas": [{"formula": "Ba3In2As4", "space_group": "C2/c", "share_of_atoms": 0.429, "formation_energy_eV_per_atom": -1.081, "structure_is_by_analogy": true}, {"formula": "Ba3InAs3", "space_group": "Pnma", "share_of_atoms": 0.333, "formation_energy_eV_per_atom": -1.234, "structure_is_from": "the Materials Project"}, {"formula": "BaIn4", "space_group": "I4/mmm", "share_of_atoms": 0.238, "formation_energy_eV_per_atom": -0.516, "structure_is_from": "the Materials Project"}], "energy_above_that_mixture_meV_per_atom": 117}, "structure": {"origin_choice": 2, "cell": {"a": 4.647, "c": 9.577}, "sites": [["Ba", "2c", 0.25, 0.25, 0.1686], ["In", "2c", 0.25, 0.25, 0.5566], ["As", "2c", 0.25, 0.25, 0.8225]], "relaxed_in": "r²SCAN+rVV10", "before_relaxation": {"source": "a calculated one from the Alexandria database", "space_group": "P4/nmm", "origin_choice": 2, "cell": {"a": 4.708, "c": 9.686}, "sites": [["Ba", "2c", 0.25, 0.25, 0.1693], ["In", "2c", 0.25, 0.25, 0.5572], ["As", "2c", 0.25, 0.25, 0.8247]]}}, "notes_on_the_results": {"notes": ["Through its 5 As, Ba shares edges with 8 Ba, and corners with 4 Ba (Ba–As–Ba 177°). That count leaves out In.", "The strongest bonds, judged by their lengths, form a three-dimensional network only if contacts that aren't among the listed neighbours are counted too, of which the shortest is Ba–In at 3.72 Å.", "The crystal lies 135 meV per atom above another structure of this formula, one from OQMD in space group Pnma. That structure has a formation energy of −1.016 eV per atom and 31.6 Å³ per atom, and is listed with 12 atoms in its primitive cell. On its own mesh of k-points, that structure's gap is zero in r²SCAN+rVV10.", "No moments survive from a start with parallel spins.", "Its electrons could fill whole bands, but these overlap the next by at least 1.08 eV."], "on_the_method": {"known_error": "On compounds with a large volume per atom in our tests, it missed measured formation enthalpies by 0.06 eV per atom and volumes by 1.7% on average. Its competing phases and elements may have used any of our builds. Put on one zero, their energies agreed within 0.13 meV per atom in nine of ten, but about one magnetic run in fifty ended in another state."}}, "run_times": {"relaxation_and_ground_state": ["The learned potential PET-MAD, first guess at the structure, which DFT may not use (6 atoms): 12 s on 4 vCPUs (AMD EPYC).", "r²SCAN+rVV10 single point, 4 runs (6 atoms): from 11 s (192 k-points, light settings) to 18 s (432 k-points) on 4 vCPUs (Intel Xeon), summing to 60 s.", "r²SCAN+rVV10 relaxation (6 atoms, 192 k-points, 7 steps): 30 s on 4 vCPUs (Intel Xeon).", "r²SCAN+rVV10 single point with band energies (6 atoms, 216 k-points, bands at 121 k-points): 6 s on 16 vCPUs (Intel Xeon).", "Together these used 8.4 vCPU-minutes."]}}